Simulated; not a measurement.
{"formula": "RbNa3Ag2Bi2", "space_group": "Pm", "property": "spin–orbit splittings at the band edges", "method": {"name": "r²SCAN with spin–orbit coupling", "program": "dft", "known_error": "In our tests on 11 semiconductors with no atom heavier than tellurium, r²SCAN's split-off energies were typically 5% under the measured ones (in Carrier and Wei, arXiv:cond-mat/0403409), while its gaps are usually too narrow, and its spin splittings have had only one test against measurement (Sakano et al., arXiv:1205.3005)."}, "notes": ["The bands, and so the gap, were made self-consistent with spin–orbit coupling, with no atom moved.", "Coordinates of k are in the reciprocal axes of the conventional cell.", "The remaining notes are on the crystal's structure and ground state.", "The ground state's two gaps alone don't show whether spin–orbit coupling has inverted the bands.", "With spin–orbit coupling a gap in r²SCAN+rVV10 is usually too narrow, unless the bands are inverted, so it needn't be nearer the real one than the gap without."], "caution": "Some of these results are doubtful; see the notes after them.", "values": {"r²SCAN_gap_without_the_coupling_eV": 0.57, "r²SCAN_gap_with_the_coupling_eV": 0.36, "valence_top_at": "near k = (0.17, 0, 0.38)", "conduction_bottom_at": "near k = (0, 0.01, 0)", "valence_spin_splitting_meV": 33, "conduction_spin_splitting_meV": 18, "conduction_spin_splitting_coefficient_α_eV_Å": 0.83}, "structure": {"cell": {"a": 5.986, "b": 5.823, "c": 7.026, "beta": 101.28}, "sites": [["Rb", "1a", 0, 0, 0], ["Na", "1a", 0.3923, 0, 0.6638], ["Na", "1b", 0.1109, 0.5, 0.3458], ["Na", "1b", 0.7502, 0.5, 0.6671], ["Ag", "2c", 0.5666, 0.2531, 0.1901], ["Bi", "1a", 0.8462, 0, 0.4789], ["Bi", "1b", 0.3161, 0.5, 0.8808]], "relaxed_in": "r²SCAN+rVV10", "starting_structure": "a calculated one from the Open Quantum Materials Database"}, "ground_state": {"method": "r²SCAN+rVV10", "program": "dft", "energy_above_hull_meV_per_atom": 54, "magnetic_order": "none"}, "notes_on_the_results": {"notes": ["In so narrow a gap the coupling may have inverted the bands, which this calculation doesn't check.", "Without the coupling, neither edge is a threefold level that lies clear of the other bands, so no split-off energy is given.", "Spins at the valence edge: the band's two branches lie 33 meV apart. The edge lies 0.192 Å⁻¹ from the zone-boundary point k = (0, 0, 0.5), where time reversal makes them meet, and 23 meV higher than the band there. Near that point they part by 2αk, with α of 0.57 eV Å along [0 1 0], 0.14 roughly along [1 0 0], and next to nothing at right angles to both. But the edge lies in a direction in which they part far less, so it has been moved by something else, and no linear coefficient describes it.", "Spins at the conduction edge: the band's two branches lie 18 meV apart. The edge lies 0.011 Å⁻¹ from Γ, where time reversal makes them meet, and 5.2 meV lower than the band there. Near Γ they part by 2αk, with a linear coefficient α of 0.83 eV Å along [0 1 0], 0.43 along [1 0 −1], and next to nothing at right angles to both. The spins circle round the point at right angles to k, in Rashba's pattern. Their component along any one axis makes up at most 79% of their squared length, with each direction of k weighted by its splitting squared. Rashba's pattern makes up 90% of the spins' squared length, with the same weights.", "The remaining notes are on the crystal's structure and ground state.", "At its size, the gap in r²SCAN+rVV10 is typically 20 to 40% too narrow, by our tests, and can be under half the real one."]}, "run_times": {"this_property": ["r²SCAN single point, 2 runs (8 atoms): 8 s (40 k-points) and 16 s (160 k-points) on 4 vCPUs (Intel Xeon).", "r²SCAN single point with band energies (8 atoms, 90 k-points, bands at 171 k-points): 18 s on 16 vCPUs (Intel Xeon).", "r²SCAN single point with band energies, 2 runs (8 atoms, 90 k-points): 17 s (bands at 10 k-points) and 22 s (bands at 20 k-points) on 4 vCPUs (Intel Xeon).", "r²SCAN+SOC single point with band energies (8 atoms, 60 k-points, with a search for the band edges over many further k-points): 42 s on 16 vCPUs (Intel Xeon).", "Together these used 20 vCPU-minutes."]}}